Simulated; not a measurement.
{"formula": "K2TaH7", "space_group": "C2/c", "property": "electric field gradients and quadrupole couplings", "method": {"name": "r²SCAN", "program": "dft", "known_error": "In our tests on 74 crystals, 83 quadrupole couplings of various elements lay typically 10% from the measured ones, and within 25% four times in five, though small ones can be far off."}, "notes": ["The gradients are for atoms at rest. Vzz is the tensor's principal value of largest size. A coupling is the size of eQVzz/h, for the isotope's tabulated quadrupole moment Q (Stone, IAEA, INDC(NDS)-0833, 2021). A site's number counts its element's sites in the structure's order.", "Spin–orbit coupling is left out, which can move the gradients at and beside Ta. In our tests it moved some heavy elements' by next to nothing, and Bi's in Bi₂Se₃ by over half.", "Our tests had no ²H.", "The remaining notes are on the crystal's structure and ground state.", "The gap in r²SCAN is typically 20 to 30% too narrow, by our tests."], "structure": {"cell": {"a": 12.596, "b": 6.335, "c": 6.619, "beta": 120.92}, "sites": [["K", "8f", 0.1702, 0.0249, 0.1382], ["Ta", "4e", 0, 0.4812, 0.25], ["H", "4e", 0, 0.19, 0.25], ["H", "8f", 0.0664, 0.3942, 0.0535], ["H", "8f", 0.1032, 0.2986, 0.7837], ["H", "8f", 0.1563, 0.3768, 0.4385]], "relaxed_in": "r²SCAN", "starting_structure": "a guess, made by putting other elements into another crystal's structure, and relaxing or resizing it with learned potentials"}, "values": {"sites": {"K": {"Vzz_1e21_V_per_m2": 1.42, "asymmetry": 0.2, "Vzz_axis": "at 47° to the line to its nearest atom, an H", "isotope": "39K", "quadrupole_coupling_size_MHz": 2.07, "highest_NQR_line_MHz": 1.04}, "Ta": {"Vzz_1e21_V_per_m2": 33.7, "asymmetry": 0.27, "isotope": "181Ta", "quadrupole_coupling_size_MHz": 2579, "highest_NQR_line_MHz": 549}, "H1": {"Vzz_1e21_V_per_m2": 0.79, "asymmetry": 0.16, "isotope": "2H", "quadrupole_coupling_size_MHz": 0.055, "highest_NQR_line_MHz": 0.043}, "H2": {"Vzz_1e21_V_per_m2": 0.8, "asymmetry": 0.7, "isotope": "2H", "quadrupole_coupling_size_MHz": 0.056, "highest_NQR_line_MHz": 0.051}, "H3": {"Vzz_1e21_V_per_m2": 0.88, "asymmetry": 0.09, "isotope": "2H", "quadrupole_coupling_size_MHz": 0.061, "highest_NQR_line_MHz": 0.047}, "H4": {"Vzz_1e21_V_per_m2": 0.84, "asymmetry": 0.11, "isotope": "2H", "quadrupole_coupling_size_MHz": 0.058, "highest_NQR_line_MHz": 0.045}}}, "ground_state": {"method": "r²SCAN", "program": "dft", "energy_above_hull_meV_per_atom": 0, "magnetic_order": "none"}, "run_times": {"this_property": ["r²SCAN single point with electric field gradients (20 atoms, 180 k-points): 5 s on 16 vCPUs (AMD EPYC)."]}}